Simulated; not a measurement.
{"formula": "Ba2CaCrN4", "space_group": "Pmmn", "property": "band gap", "method": {"name": "HSE06, without phonons or spin–orbit coupling, but for the values that name the coupling", "program": "dft", "known_error": "In our tests on eight compounds of Cr, Fe, Co or Ni without moments, HSE06's gap was always wider than the measured one, by 0.5 to 2.3 eV, about as much as it lay above plain r²SCAN's."}, "notes": ["HSE06's band edges were sought on its k-mesh, at points where the ground state's bands lie at or near their edges, and where its own levels pointed to a narrower gap. So a place that symmetry doesn't fix is usually taken from those bands, and is only rough.", "Coordinates of k are in the reciprocal axes of the conventional cell."], "structure": {"origin_choice": 2, "cell": {"a": 5.958, "b": 7.669, "c": 6.284}, "sites": [["Ba", "4e", 0.25, 0.0046, 0.231], ["Ca", "2a", 0.25, 0.25, 0.7653], ["Cr", "2b", 0.25, 0.75, 0.8057], ["N", "4e", 0.25, 0.5574, 0.6605], ["N", "4f", 0.5172, 0.25, 0.024]], "relaxed_in": "r²SCAN", "starting_structure": "a calculated one from the Alexandria database"}, "values": {"band_gap_eV": 1.8, "gap_type": "indirect", "valence_top_at": "zone-boundary point k = (0, 0, 0.5)", "conduction_bottom_at": "Γ", "least_direct_gap_eV": 1.93, "least_direct_gap_at": "near k = (0, 0, 0.25)", "band_gap_with_spin_orbit_eV": 1.8}, "ground_state": {"method": "r²SCAN", "program": "dft", "energy_above_hull_meV_per_atom": 96, "band_gap_eV": 1.07, "magnetic_order": "none"}, "notes_on_the_results": {"notes": ["Spin–orbit coupling doesn't change the gap in r²SCAN on this structure, and so is taken not to change HSE06's."]}, "run_times": {"this_property": ["HSE06 single point (16 atoms, 64 k-points): 16 s on 16 vCPUs (AMD EPYC).", "r²SCAN+SOC single point with band energies (16 atoms, 36 k-points, with a search for the band edges over many further k-points): 18 s on 16 vCPUs (AMD EPYC).", "Together these used 9.1 vCPU-minutes.", "Of these, the runs added for a study of the band edges with spin–orbit coupling (methods run: r²SCAN+SOC) used 4.8 vCPU-minutes.", "A calculation may also rest on runs that weren't added for it."]}}